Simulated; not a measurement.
{"material": "amorphous HfAl₂O₅", "defect": "Ca in place of Hf", "method": "These results are calculated by density functional theory, in the hybrid HSE06 unless a key names another functional. The film is modelled by 6 periodic cells, with no surface, which were chosen from 8 for a low energy and a wide gap. First the learned potential PET-MAD-S 1.6 quenched them from the melt at about 70 K/ps, with springs to keep hot anions from pairing. r²SCAN then aged each by keeping whichever of over 100 local disturbances lowered it, and r²SCAN+rVV10 relaxed it to zero stress. Plain r²SCAN then relaxed its atoms once more. Each site is a random Hf atom of a cell. The film only relaxes about the defect, and isn't melted or annealed with it, so an impurity that was there during growth may be bonded otherwise. Our plane-wave PAW DFT code relaxed each charge at fixed volume and spin, first in r²SCAN (500 eV) from distorted starts and from the neighbouring charges' structures, and then in HSE06 (450 eV) from the best of those, at the k-point (¼, ¼, ¼), with Γ too for the band edges. Spin–orbit coupling and zero-point motion are left out. Charged cells have Kumagai and Oba's correction, and vertical levels that of Gake et al., both in our own code, with the film's dielectric constants from perturbation theory in r²SCAN, at Γ in one to three of its cells.", "known_error": "In our tests, mostly on vacancies, H and main-group guests in oxides and nitrides, a site's thermodynamic level in HSE06 moved by 0.05 eV in VASP at the same structures (root mean square), by 0.2 in a cell four times as large, and by 0.2 with 60% more starts, which moved a mean of six sites by 0.1. Most hardly moved, and a few by 1 eV or more. Those starts moved HSE06's vertical levels by 0.4 eV, and formation energies in both HSE06 and r²SCAN by 0.2, apart from two sites in Si₃N₄. Where we compared them, HSE06's gaps of such cells lay from about 1.5 eV under measured ones (SiO₂ and AlN) to about 1 over (Nb₂O₅), so whether a level near an edge is in a real film's gap isn't settled.", "check_against_measurements": "In HSE06, eleven vertical levels in amorphous oxides were 0.9 eV from measured absorption, photoemission and detrapping energies (root mean square), which misses our bar of 0.6, though an absorption also has the attraction that these leave out. The error in a change was 1.2 eV, against 2.1 for predicting none. HSE06's thermodynamic levels in two silicate glasses failed against redox potentials in melts: under 80% of pairs were in order, and changes were worse than predicting none. A melt compensates each charge and these cells don't, and the errors follow the defect's charge, by about 1 eV for each unit.", "definitions": "A level is the Fermi level at which two relaxed charges are equal in energy, whatever barrier lies between them. A vertical level keeps the atoms of its first charge, and has no attraction between electron and hole. Each method's edges are its own highest filled and lowest empty levels of the same cell with nothing added. They can be tail states, and they and the film's own traps can lie on the miscoordinated atoms that a fast quench leaves. U is the level at which a charge gains an electron less that at which it loses one. It is given only at sites where every carrier is on or beside the defect, and the spin on the Ca changes in both steps with no bond between anions made or broken, so its mean needn't be the difference of the mean levels. A carrier counts as spread if under about half of it lies in a sphere of 15 atoms' volume. So small a cell can't hold a shallow, hydrogen-like state. A state with no unpaired electron is spin-restricted. Each method has its own state of each charge, which is the lowest that it found, except that one with a spread carrier has to be 0.7 eV lower to count, and one with a carrier trapped elsewhere 0.5 eV. Charges that weren't tried can be lower, as the film itself can trap further carriers. A bond is any contact within 0.45 Å of the covalent radii's sum that no third atom bridges at over 80°. Formation energies have the Fermi level at the method's own valence edge, and exchange atoms with fcc Ca and hcp Hf. They leave out what the glass itself gained, where undoing the defect shows a gain. If the Ca held all the change, its formal valence would be the charge plus 4. An atom's spin or share is that in its Voronoi cell.", "charges_tried": ["0", "−1", "−2"], "site": "6 of 6", "place_angstrom": [10.05, 2.88, 3.55], "bonds_of_the_Hf_that_was_there_in_r2scan": "O at 1.99, O at 2.00, O at 2.00, O at 2.04, O at 2.26 Å", "the_host_cells_atoms_by_number_of_bonds_in_r2scan": {"Al": {"4": 12, "5": 16}, "Hf": {"5": 1, "6": 6, "7": 6, "8": 1}, "O": {"2": 1, "3": 59, "4": 10}}, "structure_before_relaxing_made_from_the_r2scan_host": {"lattice_angstrom": [[10.791, 0.1, -0.042], [0.098, 10.955, 0.252], [-0.041, 0.252, 10.757]], "positions_angstrom": {"Al1": [6.26, 1.24, 0.0], "Al2": [2.2, 8.17, 2.0], "Al3": [8.25, 2.68, 8.55], "Al4": [1.73, 4.39, 8.65], "Al5": [5.03, 7.85, 1.93], "Al6": [6.22, 3.87, 6.17], "Al7": [8.32, 8.06, 10.44], "Al8": [5.21, 2.36, 2.54], "Al9": [2.79, 6.66, 9.93], "Al10": [5.79, 10.55, 2.61], "Al11": [7.37, 8.32, 4.0], "Al12": [9.44, 3.88, 0.47], "Al13": [7.8, 1.38, 5.52], "Al14": [8.97, 5.98, 2.09], "Al15": [10.79, 7.15, 8.44], "Al16": [3.87, 10.4, 11.01], "Al17": [1.21, 5.73, 1.28], "Al18": [8.58, 11.52, 2.58], "Al19": [5.78, 8.23, 9.68], "Al20": [8.44, 5.61, 4.8], "Al21": [10.71, 4.69, 6.47], "Al22": [3.26, 4.06, 3.18], "Al23": [4.01, 8.1, 4.74], "Al24": [6.09, 8.08, 6.47], "Al25": [4.8, 5.66, 8.22], "Al26": [1.66, 9.48, 9.8], "Al27": [0.92, 7.46, 5.62], "Al28": [5.47, 5.59, 3.84], "Hf29": [10.23, 8.89, 2.64], "Hf30": [9.37, 9.44, 5.95], "Hf31": [7.17, 10.64, 8.34], "Hf32": [10.33, 0.57, 7.71], "Hf33": [2.32, 0.38, 2.7], "Hf34": [3.43, 1.25, 8.37], "Hf35": [2.83, 5.14, 5.9], "Hf36": [5.97, 4.76, 0.58], "Hf37": [10.67, 1.09, 0.13], "Hf38": [4.91, 0.54, 5.57], "Hf39": [1.71, 1.91, 5.59], "Hf40": [2.41, 3.09, 0.57], "Hf41": [7.77, 5.65, 8.47], "O42": [0.86, 5.72, 5.5], "O43": [2.72, 6.77, 0.94], "O44": [7.21, 1.45, 9.35], "O45": [5.57, 7.2, 4.8], "O46": [9.09, 5.53, 6.43], "O47": [10.81, 8.14, 6.98], "O48": [5.6, 0.9, 3.52], "O49": [2.68, 7.49, 5.71], "O50": [5.9, 4.79, 9.34], "O51": [7.29, 10.73, 6.12], "O52": [8.58, 4.13, 9.64], "O53": [1.34, 9.62, 2.91], "O54": [8.56, 1.6, 7.09], "O55": [5.67, 6.25, 2.12], "O56": [6.11, 2.66, 1.03], "O57": [10.48, 11.08, 5.95], "O58": [9.45, 4.78, 3.56], "O59": [13.15, 9.38, 0.61], "O60": [-0.23, 8.3, 4.61], "O61": [5.24, 0.49, 7.6], "O62": [3.12, 10.33, 9.27], "O63": [6.23, 6.52, 7.42], "O64": [3.43, 2.3, 2.33], "O65": [1.74, 5.21, 10.32], "O66": [4.63, 0.95, 10.21], "O67": [6.18, 8.89, 2.85], "O68": [10.48, 3.11, 5.49], "O69": [4.88, 9.38, 5.66], "O70": [2.99, 0.43, 4.6], "O71": [7.94, 4.74, 1.31], "O72": [0.72, 7.22, 2.28], "O73": [6.04, 8.93, 8.05], "O74": [3.65, 8.19, 3.02], "O75": [0.9, 1.64, 3.52], "O76": [6.84, 4.92, 4.86], "O77": [8.54, 1.55, 3.9], "O78": [2.66, 2.94, 9.29], "O79": [6.27, 2.23, 5.59], "O80": [9.27, 2.2, 1.54], "O81": [0.21, 5.32, 8.19], "O82": [8.55, 9.76, 3.69], "O83": [9.18, 7.19, 9.13], "O84": [7.08, 11.22, 1.61], "O85": [5.12, 3.91, 3.25], "O86": [10.29, 5.37, 1.04], "O87": [3.62, 1.88, 6.47], "O88": [7.38, 3.86, 7.48], "O89": [9.89, 10.69, 1.68], "O90": [5.02, 8.71, 0.38], "O91": [1.57, 3.71, 6.96], "O92": [3.66, 5.63, 4.08], "O93": [1.4, 7.78, 9.37], "O94": [8.26, 6.88, 3.54], "O95": [2.59, 3.49, 4.71], "O96": [9.1, 9.95, 7.92], "O97": [0.3, 10.55, 9.79], "O98": [7.71, 8.2, 5.74], "O99": [4.42, 7.06, 9.39], "O100": [9.05, 7.74, 1.29], "O101": [0.27, 3.23, 10.95], "O102": [1.8, 1.01, 0.75], "O103": [1.81, 4.34, 2.19], "O104": [6.94, 6.92, 10.24], "O105": [2.96, 5.63, 8.12], "O106": [7.37, 9.47, 10.03], "O107": [9.83, 1.94, 9.12], "O108": [1.49, 0.99, 7.46], "O109": [4.17, 10.64, 2.01], "O110": [4.07, 4.28, 0.65], "O111": [4.7, 4.6, 6.67], "Ca112": [10.05, 2.88, 3.55]}}, "gap_in_hse06_ev": 5.51, "gap_in_r2scan_ev": 4.44, "levels": [{"charges": "0/−1", "above_valence_edge_in_hse06_ev": 2.15, "below_conduction_edge_in_hse06_ev": 3.36, "above_valence_edge_in_r2scan_ev": 1.11, "notes_on_hse06": ["Here the spin changes on the atoms beside the Ca, and hardly on the Ca itself."]}, {"charges": "−1/−2", "above_valence_edge_in_hse06_ev": 1.27, "below_conduction_edge_in_hse06_ev": 4.24, "above_valence_edge_in_r2scan_ev": 0.55, "notes_on_hse06": ["Here the spin changes on the atoms beside the Ca, and hardly on the Ca itself."]}, {"charges": "0/−2", "above_valence_edge_in_hse06_ev": 1.71, "below_conduction_edge_in_hse06_ev": 3.8, "above_valence_edge_in_r2scan_ev": 0.83}], "vertical_levels": [{"from_charge": "−1", "to_charge": "−2", "above_valence_edge_in_hse06_ev": 3.34, "below_conduction_edge_in_hse06_ev": 2.17}], "states_in_hse06": [{"charge": "0", "unpaired_electrons": 0, "carriers": "on or beside the defect", "lowest_of_the_charges_tried_at_fermi_levels": "below 1.71 eV", "formation_energy_in_r2scan_ev": 4.54, "bonds_of_the_added_Ca": "O at 2.19, O at 2.19, O at 2.33, O at 2.53, O at 2.54, O at 2.68, O at 2.70 Å", "new_bonds_between_anions": ["O58–O68 at 1.46 Å"], "other_minima": [{"uncorrected_energy_over_this_in_hse06_ev": 0.47, "unpaired_electrons": 0, "carriers": "some trapped elsewhere in the film"}, {"uncorrected_energy_over_this_in_hse06_ev": 0.99, "unpaired_electrons": 2, "carriers": "some trapped elsewhere in the film"}], "unpaired_electrons_tried_in_either_method": [0, 2], "starts": {"HSE06": 3, "r²SCAN": 19}, "largest_force_ev_per_angstrom": 0.037, "relaxed_positions_of_atoms_that_moved_over_0.15_angstrom": {"Al13": [7.93, 1.41, 5.39], "Al14": [8.79, 6.12, 1.94], "Al18": [8.57, 11.81, 2.43], "Al20": [8.26, 5.84, 5.14], "Al21": [10.62, 4.9, 6.57], "Al27": [1.02, 7.56, 5.7], "Hf39": [1.87, 1.72, 5.54], "O42": [0.88, 5.84, 5.62], "O46": [8.98, 5.79, 6.75], "O58": [9.44, 4.69, 4.41], "O68": [9.97, 3.71, 5.36], "O70": [3.13, 0.32, 4.6], "O75": [1.03, 1.48, 3.68], "O76": [6.74, 4.96, 4.97], "O80": [9.09, 2.2, 1.18], "O82": [8.55, 9.51, 3.81], "O86": [10.23, 5.21, 1.41], "O91": [1.34, 3.67, 6.96], "O94": [8.25, 6.71, 3.54], "O98": [7.75, 7.96, 5.74], "O106": [7.4, 9.63, 10.05], "Ca112": [10.39, 3.17, 3.14]}}, {"charge": "−1", "unpaired_electrons": 1, "carriers": "on or beside the defect", "formation_energy_in_r2scan_ev": 5.66, "correction_included_in_hse06_ev": 0.34, "bonds_of_the_added_Ca": "O at 2.12, O at 2.17, O at 2.39, O at 2.53, O at 2.64 Å", "atoms_with_most_spin": [{"atom": "O68", "spin": 0.65, "from_the_added_atom_angstrom": 2.6, "bonds": "Al at 1.82, Hf at 2.29, Ca at 2.64 Å"}, {"atom": "O91", "spin": 0.32, "from_the_added_atom_angstrom": 4.3, "bonds": "Al at 1.86, Al at 2.09, Hf at 2.19, Hf at 2.35 Å"}], "other_minima": [{"uncorrected_energy_over_this_in_hse06_ev": 0.32, "unpaired_electrons": 1}, {"uncorrected_energy_over_this_in_hse06_ev": 0.76, "unpaired_electrons": 1}], "unpaired_electrons_tried_in_either_method": [1], "starts": {"HSE06": 3, "r²SCAN": 10}, "largest_force_ev_per_angstrom": 0.031, "relaxed_positions_of_atoms_that_moved_over_0.15_angstrom": {"Al18": [8.58, 11.8, 2.42], "Al21": [10.64, 4.82, 6.52], "O58": [9.49, 5.01, 3.72], "O68": [10.69, 3.11, 5.89], "O70": [3.11, 0.34, 4.59], "O75": [1.03, 1.5, 3.66], "O80": [9.15, 2.2, 1.2], "O82": [8.55, 9.57, 3.82], "O94": [8.01, 6.83, 3.52], "Ca112": [10.29, 3.09, 3.28]}}, {"charge": "−2", "unpaired_electrons": 0, "lowest_of_the_charges_tried_at_fermi_levels": "above 1.71 eV", "formation_energy_in_r2scan_ev": 6.21, "correction_included_in_hse06_ev": 0.92, "bonds_of_the_added_Ca": "O at 2.13, O at 2.17, O at 2.29, O at 2.30, O at 2.60 Å", "unpaired_electrons_tried_in_either_method": [0], "starts": {"HSE06": 2, "r²SCAN": 8}, "largest_force_ev_per_angstrom": 0.018, "relaxed_positions_of_atoms_that_moved_over_0.15_angstrom": {"Al18": [8.54, 11.78, 2.39], "O58": [9.54, 5.05, 3.67], "O68": [10.56, 3.03, 5.72], "O75": [1.01, 1.56, 3.65], "O77": [8.42, 1.48, 3.76], "O80": [9.14, 2.19, 1.21], "O82": [8.57, 9.53, 3.83], "O94": [7.99, 6.82, 3.51], "Ca112": [10.11, 3.0, 3.48]}}]}